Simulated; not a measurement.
{"formula": "Au2AgSb", "space_group": "P4/mmm", "property": "relaxed structure and formation energy", "method": {"name": "r²SCAN", "program": "dft", "known_error": "On compounds other than oxides and halides in our tests, it missed measured formation enthalpies by 0.06 eV per atom and volumes by 1.6% on average. Its competing phases and elements may have used any of our builds. Put on one zero, their energies agreed within 0.13 meV per atom in nine of ten, but about one magnetic run in fifty ended in another state."}, "notes": ["A learned potential took the relaxation's first steps, and DFT finished it. No distortion of lower symmetry was looked for, except any that an order of spins or orbitals brings, so the crystal may be unstable against one.", "The values with spin–orbit coupling rest on a further run, with no atom moved. All the others leave it out.", "The hull is built from a list of measured and predicted phases of these elements, in the same method. Most of those were relaxed by a learned potential and then loosely by DFT, which in a few left the potential's cell as it was.", "In our tests the cohesive energies of 22 transition metals missed by 0.4 eV per atom on average, and a compound carries its elements' errors in proportion.", "The states at the Fermi level are averaged over about 0.1 eV.", "The formation energy is relative to fcc Au, fcc Ag and rhombohedral Sb.", "Our list of phases has no other structure of this formula, so none was compared."], "structure": {"cell": {"a": 3.678, "c": 5.791}, "sites": [["Au", "2g", 0, 0, 0.2416], ["Ag", "1c", 0.5, 0.5, 0], ["Sb", "1d", 0.5, 0.5, 0.5]], "relaxed_in": "r²SCAN", "before_relaxation": {"source": "a calculated one from the Alexandria database", "space_group": "P4/mmm", "cell": {"a": 3.665, "c": 5.964}, "sites": [["Au", "2g", 0, 0, 0.2432], ["Ag", "1c", 0.5, 0.5, 0], ["Sb", "1d", 0.5, 0.5, 0.5]]}}, "values": {"formation_energy_eV_per_atom": 0.065, "energy_above_hull_meV_per_atom": 131, "cohesive_energy_eV_per_atom": 3.0, "band_gap_eV": 0.0, "states_at_fermi_level_per_eV_per_atom": 0.37, "unenhanced_sommerfeld_coefficient_mJ_per_K2_per_mol_of_atoms": 0.86, "density_g_per_cm3": 13.22, "volume_Å3_per_atom": 19.58, "magnetic_order": "none", "formation_energy_with_spin_orbit_eV_per_atom": 0.071, "band_gap_with_spin_orbit_eV": 0.0, "states_at_fermi_level_with_spin_orbit_per_eV_per_atom": 0.36, "dimensions_of_bonding": 3, "is_polar": false, "nearest_neighbours_Å": {"Au–Au": 2.8, "Ag–Sb": 2.9}, "neighbours": {"Au": "2 Au at 2.80 and 2.99 Å, 4 Ag at 2.95 Å and 4 Sb at 3.00 Å", "Ag": "2 Sb at 2.90 Å and 8 Au at 2.95 Å", "Sb": "2 Ag at 2.90 Å and 8 Au at 3.00 Å"}, "shortest_distances_of_other_pairs_Å": {"Ag–Ag": 3.68, "Sb–Sb": 3.68}, "lowest_mixture_of_other_formulas": [{"formula": "Ag2Au3", "space_group": "P4/m", "share_of_atoms": 0.625, "formation_energy_eV_per_atom": -0.071, "structure_is_from": "OQMD"}, {"formula": "AuSb2", "space_group": "Pa-3", "share_of_atoms": 0.375, "formation_energy_eV_per_atom": -0.059, "structure_is_from": "the Materials Project"}], "energy_above_that_mixture_meV_per_atom": 131}, "notes_on_the_results": {"notes": ["No lower state came from starting with parallel spins."]}, "run_times": {"relaxation_and_ground_state": ["The learned potential PET-MAD, first guess at the structure, which DFT may not use (4 atoms): 17 s on 4 vCPUs (AMD EPYC).", "r²SCAN single point, 4 runs (4 atoms): from 9 s (108 k-points, spin-polarised) to 11 s (384 k-points, spin-polarised, light settings) on 4 vCPUs (Intel Xeon), summing to 40 s.", "r²SCAN relaxation (4 atoms, 490 k-points, 5 steps): 11 s on 4 vCPUs (Intel Xeon).", "r²SCAN relaxation (4 atoms, 2,592 k-points, 4 steps): 11 s on 16 vCPUs (Intel Xeon).", "r²SCAN single point with band energies (4 atoms, 576 k-points, bands at 260 k-points): 21 s on 4 vCPUs (Intel Xeon).", "r²SCAN single point with density of states (4 atoms, 1,728 k-points): 21 s on 4 vCPUs (Intel Xeon).", "r²SCAN+SOC single point with density of states (4 atoms, 1,728 k-points): 26 s on 16 vCPUs (Intel Xeon).", "Together these used 17 vCPU-minutes."]}}